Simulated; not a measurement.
{"formula": "BAs", "space_group": "F-43m", "property": "a dopant's or impurity's charge states, levels and formation energy", "of": {"defect": "Cr on B's site"}, "series": ["Guests on B's site in BAs (F-43m)", "Cr on B's site in different crystals"], "results": {"r²SCAN": {"method": {"name": "r²SCAN supercell at one k-point, searched from several starting structures in PBEsol, with more supplied afterwards, corrected for its size, and set against HSE06's band edges, with the energies of the states that are stable or nearly so from a larger supercell of 128 atoms at four k-points", "program": "VASP 6.6.1 for the supercells and the alignment of the band edges, and our DFT code for the host's permittivities, gap in HSE06 and competing phases, with our own scripts for the search, the relaxations and the size correction", "known_error": "As it's run here, against 45 measured levels of 3d metals on a site (19 in Si or Ge), this method was 0.21 eV off on average, or 17% of the gap (101% at worst), and mostly too high, where guessing mid-gap is 24% off. Any that it didn't find in the gap (8) count as at its edge. That missed our pass mark, since it often mistook the change from one guest to another. As it's run here, 30 levels of 3d metals were 0.19 eV from measured ones on average, or 22% of their mean depth, and mostly too high. Any that it didn't find in the gap (1) count as at its edge. The tests of the method as it's run here weren't blind: the calculation, and our rules for which values count, were refined after results on those cases had been seen, though nothing was fitted to them. With earlier builds and no larger supercell, a blind test passed our mark on 28 levels of Ti to Cu, nearly all in tetrahedral semiconductors, whose depths were 0.18 eV from measured ones on average (21% of the mean depth), though both in gaps of over 3.5 eV were 0.8 eV too high. Formation energies were checked only for 8 interstitial 3d metals in Si, and were 0.43 eV (16%) from measured ones on average, and mostly too low.", "formation_energies": "They are VASP's, all lowered by 0.08 eV, which is our DFT code's difference from it on single points at a charge of 0, each with its own elements. That is because VASP's PAW files here are lighter."}, "values": {"host_band_gap_in_HSE06_eV": 1.83, "stable_charges": [1, 0, -1], "transition_levels": [{"charges": "+1/0", "above_valence_band_eV": 0.64, "below_conduction_band_eV": 1.19}, {"charges": "0/-1", "above_valence_band_eV": 1.44, "below_conduction_band_eV": 0.39}], "formation_energy_with_fermi_level_at_valence_band_top_eV": {"+2": 3.75, "+1": 2.91, "0": 3.55, "-1": 4.99, "-2": 7.16}, "formation_energy_with_fermi_level_in_mid_gap_eV": 3.55, "growth_for_these_energies": {"favours_the_defect": "most", "chemical_potentials_from_elements_at_0_K_eV": {"Cr": -0.83, "B": -0.24}, "in_equilibrium_with": ["the phases into which the crystal would decompose, in its place", "elemental As", "solid B₆As from the Materials Project", "solid CrAs₂ (structure by analogy)"]}, "unpaired_electrons": {"+1": 2, "0": 3, "-1": 4}, "capture_of_a_carrier": {"doubt": "In r²SCAN a larger supercell with four k-points makes the relaxation energy 62% lower. If the defect's level is nearly degenerate, those four can hide a real Jahn–Teller distortion, and that cell's value may itself be too low. Neither cell's value is known to be right. This capture's own is the first cell's, so it and the distance, Huang–Rhys factor, barrier and emission that go with it can't be trusted. The zero-phonon line doesn't depend on it.", "charge_before": 1, "captures": "electron", "zero_phonon_line_eV": 1.19, "relaxation_energy_eV": 0.21, "mean_phonon_energy_meV": 36, "huang_rhys_factor": null, "classical_barrier_to_nonradiative_capture_eV": null, "emission_peak_if_radiative_eV": null, "emission_width_at_300_K_eV": null}, "further_charges_may_be_stable": true}, "bader_charges": {"method": "Bader's partition of r²SCAN's density in our DFT code, on VASP's structures and spins, in units of e. They are usually much smaller than formal charges.", "by_the_cell's_charge": {"+1": {"guest": 0.9, "atom_that_it_replaces": 0.21, "nearest_neighbours": [{"element": "As", "count": 4, "mean_charge": -0.4, "in_the_perfect_crystal": -0.21}]}, "0": {"guest": 0.86, "atom_that_it_replaces": 0.21, "nearest_neighbours": [{"element": "As", "count": 4, "mean_charge": -0.43, "in_the_perfect_crystal": -0.21}]}, "−1": {"guest": 0.77, "atom_that_it_replaces": 0.21, "nearest_neighbours": [{"element": "As", "count": 4, "mean_charge": -0.44, "in_the_perfect_crystal": -0.21}]}}}, "second_code": {"method": "Our DFT code repeated the stable states in r²SCAN as single points on VASP's structures and spins, with its own PAW files and its own energies of the elements. It then searched each for a lower electronic state, with the spin free and the atoms held. The structures, the band edges, any change in a larger supercell and any hydrogen-like estimate are taken from the first calculation, so those aren't checked.", "levels_above_valence_band": {"(+1/0)": {"VASP_eV": 0.64, "dft_eV": 0.64, "difference_as_percent_of_the_gap": 0.1}, "(0/−1)": {"VASP_eV": 1.44, "dft_eV": 1.46, "difference_as_percent_of_the_gap": 1.3}}, "formation_energy_from_the_elements_in_mid_gap": {"VASP_eV": 3.04, "dft_eV": 2.96, "difference_as_percent": -2.6}, "search_by_charge": {"+1": "It found no state more than 0.05 eV lower.", "0": "It found no state more than 0.05 eV lower.", "−1": "It found no state more than 0.05 eV lower."}}}, "HSE06": {"method": {"name": "HSE06 supercell at one k-point, with the atoms relaxed from where r²SCAN left them after a search in PBEsol, and from the structures that were supplied afterwards, and corrected for its size, with r²SCAN's changes of energy in a larger supercell of 128 atoms at four k-points", "program": "Our DFT code, after the semilocal runs in VASP 6.6.1, with our own scripts for the search, the relaxations and the size correction", "known_error": "As it's run here, against 45 measured levels of 3d metals on a site (19 in Si or Ge), this method was 0.18 eV off on average, or 16% of the gap (101% at worst), where guessing mid-gap is 24% off. Any that it didn't find in the gap (7) count as at its edge. That missed our pass mark, since it often mistook the change from one guest to another. As it's run here, 30 levels of 3d metals were 0.18 eV from measured ones on average, or 21% of their mean depth. Any that it didn't find in the gap (5) count as at its edge. The tests of the method as it's run here weren't blind: the calculation, and our rules for which values count, were refined after results on those cases had been seen, though nothing was fitted to them."}, "values": {"host_band_gap_eV": 1.83, "stable_charges": [1, 0, -1], "transition_levels": [{"charges": "+1/0", "above_valence_band_eV": 0.41, "below_conduction_band_eV": 1.42}, {"charges": "0/-1", "above_valence_band_eV": 1.26, "below_conduction_band_eV": 0.57}]}}, "DD-RSH-CAM": {"method": {"name": "DD-RSH-CAM supercell at one k-point, with the atoms relaxed from where r²SCAN left them after a search in PBEsol, and from the structures that were supplied afterwards, and corrected for its size, with r²SCAN's changes of energy in a larger supercell of 128 atoms at four k-points", "program": "Our DFT code, after the semilocal runs in VASP 6.6.1, with our own scripts for the search, the relaxations and the size correction", "known_error": "As it's run here, against 42 measured levels of 3d metals on a site (19 in Si or Ge), this method was 0.23 eV off on average, or 19% of the gap (89% at worst), where guessing mid-gap is 24% off. Any that it didn't find in the gap (7) count as at its edge. That missed our pass mark, since it often mistook the change from one guest to another. It gave no value for 3 more. As it's run here, 27 levels of 3d metals were 0.44 eV from measured ones on average, or 51% of their mean depth. We count that as a miss. Any that it didn't find in the gap (7) count as at its edge. It gave no value for 3 more, which may be the harder ones. The tests of the method as it's run here weren't blind: the calculation, and our rules for which values count, were refined after results on those cases had been seen, though nothing was fitted to them."}, "values": {"host_band_gap_eV": 1.79, "stable_charges": [1, 0, -1], "transition_levels": [{"charges": "+1/0", "above_valence_band_eV": 0.37, "below_conduction_band_eV": 1.43}, {"charges": "0/-1", "above_valence_band_eV": 1.17, "below_conduction_band_eV": 0.62}]}}}, "formation_energy_from_the_elements_in_mid_gap": {"about": "The guest comes from its element at 0 K, and any atom that it replaces returns to its own, so no compound limits their chemical potentials. The Fermi level is in the middle of HSE06's gap, and each method has its own lowest charge there. The elements have r²SCAN's structures and magnetic orders in each method, but for weak moments and moves worth under 0.05 eV, and any change that r²SCAN found in a larger supercell is added in each. Unless it's noted otherwise, the r²SCAN and rev-vdW-DF2 values are VASP's, shifted by our DFT code's difference from it on single points in r²SCAN. The HSE06 value comes from the same code and supercells as its levels, with no dispersion forces. The rev-vdW-DF2 value comes from single points in VASP on r²SCAN's structures and spins, at each charge within 0.5 eV of the lowest in r²SCAN. HSE06's and rev-vdW-DF2's formation energies haven't been checked against measurements. HSE06's value rests on elemental Cr, and a hybrid is poorly suited to a magnetic metal.", "r²SCAN": {"program": "VASP, shifted towards our DFT code", "charge": 0, "energy_eV": 2.96}, "HSE06": {"program": "our DFT code", "charge": 0, "energy_eV": 3.01, "by_charge_with_fermi_level_at_valence_band_top_eV": {"+1": 2.6, "0": 3.01, "−1": 4.27}}, "rev-vdW-DF2": {"program": "VASP, shifted towards our DFT code", "charge": 0, "energy_eV": 3.24}, "agreement": {"on_the_sign": "they agree", "spread_eV": 0.28, "spread_as_percent_of_the_mean_size": 9}}, "explaining_quantities": {"about": "These are for the first supercell, and the charges that came out stable, except those whose energy is only an estimate. Each functional relaxes from the last one's structure, and stops once it's predicted to gain under 8 meV more (16 in r²SCAN, after its first step), so distances may be a few hundredths of an Å off its own minimum, or still the last one's. One k-point can split bonds that should be equal, by as much as 6% for a soft centre in a narrow gap, and so a splitting of that size doesn't show a real distortion. A guest's move off its site may be false too. Orbitals are Kohn–Sham ones at the supercell's one k-point, which misses the band edges, and count from that functional's own valence-band top with no correction for the cell's charge, so they aren't transition levels. The nearest atoms needn't all be bonded.", "host_band_edges_on_r²SCAN's_structure_with_the_mean_potentials_aligned": {"r²SCAN": {"valence_band_top_eV": 0.0, "conduction_band_bottom_eV": 1.37}, "HSE06": {"valence_band_top_eV": -0.3, "conduction_band_bottom_eV": 1.52}}, "host_static_permittivity_in_r²SCAN_principal_values": [9.4, 9.4, 9.4], "r²SCAN": {"moments_and_shares": "within VASP's atomic spheres", "nearest_atoms_of_the_replaced_atom_Å": {"As": [2.07, 2.07, 2.08, 2.08]}, "by_charge": {"+1": {"nearest_atoms_Å": {"As": [2.26, 2.26, 2.3, 2.31]}, "largest_move_of_a_host_atom_Å": 0.28, "the_cell's_moment_μB": 2, "moment_on_the_guest_μB": 2.18, "highest_filled_orbital": {"eV": -0.4, "percent_on_the_guest": 11}, "lowest_empty_orbital": {"eV": 0.62, "percent_on_the_guest": 60}}, "0": {"nearest_atoms_Å": {"As": [2.27, 2.27, 2.28, 2.29]}, "guest_off_its_site_Å": 0.11, "largest_move_of_a_host_atom_Å": 0.27, "the_cell's_moment_μB": 3, "moment_on_the_guest_μB": 2.56, "highest_filled_orbital": {"eV": 0.21, "percent_on_the_guest": 50}, "lowest_empty_orbital": {"eV": 1.07, "percent_on_the_guest": 51}}, "-1": {"nearest_atoms_Å": {"As": [2.26, 2.28, 2.28, 2.28]}, "guest_off_its_site_Å": 0.08, "largest_move_of_a_host_atom_Å": 0.24, "the_cell's_moment_μB": 4, "moment_on_the_guest_μB": 2.9, "highest_filled_orbital": {"eV": 1.05, "percent_on_the_guest": 55}, "lowest_empty_orbital": {"eV": 1.79, "percent_on_the_guest": 49}}}}, "HSE06": {"moments_and_shares": "Hirshfeld's and Voronoi's, in our DFT code", "nearest_atoms_of_the_replaced_atom_Å": {"As": [2.07, 2.07, 2.08, 2.08]}, "by_charge": {"+1": {"nearest_atoms_Å": {"As": [2.28, 2.28, 2.33, 2.33]}, "largest_move_of_a_host_atom_Å": 0.3, "the_cell's_moment_μB": 2, "moment_on_the_guest_μB": 2.65, "highest_filled_orbital": {"eV": -0.41, "percent_on_the_guest": 8}, "lowest_empty_orbital": {"eV": 1.14, "percent_on_the_guest": 42}}, "0": {"nearest_atoms_Å": {"As": [2.28, 2.28, 2.3, 2.31]}, "guest_off_its_site_Å": 0.12, "largest_move_of_a_host_atom_Å": 0.29, "the_cell's_moment_μB": 3, "moment_on_the_guest_μB": 3.0, "highest_filled_orbital": {"eV": -0.08, "percent_on_the_guest": 30}, "lowest_empty_orbital": {"eV": 1.59, "percent_on_the_guest": 41}}, "-1": {"nearest_atoms_Å": {"As": [2.28, 2.29, 2.3, 2.3]}, "guest_off_its_site_Å": 0.11, "largest_move_of_a_host_atom_Å": 0.26, "the_cell's_moment_μB": 4, "moment_on_the_guest_μB": 3.39, "highest_filled_orbital": {"eV": 0.73, "percent_on_the_guest": 35}, "lowest_empty_orbital": {"eV": 2.36, "percent_on_the_guest": 37}}}}, "DD-RSH-CAM": {"moments_and_shares": "Hirshfeld's and Voronoi's, in our DFT code", "nearest_atoms_of_the_replaced_atom_Å": {"As": [2.07, 2.07, 2.08, 2.08]}, "by_charge": {"+1": {"nearest_atoms_Å": {"As": [2.3, 2.3, 2.35, 2.35]}, "largest_move_of_a_host_atom_Å": 0.34, "the_cell's_moment_μB": 2, "moment_on_the_guest_μB": 3.04, "highest_filled_orbital": {"eV": -0.28, "percent_on_the_guest": 8}, "lowest_empty_orbital": {"eV": 1.17, "percent_on_the_guest": 31}}, "0": {"nearest_atoms_Å": {"As": [2.3, 2.3, 2.32, 2.32]}, "guest_off_its_site_Å": 0.13, "largest_move_of_a_host_atom_Å": 0.3, "the_cell's_moment_μB": 3, "moment_on_the_guest_μB": 3.26, "highest_filled_orbital": {"eV": -0.2, "percent_on_the_guest": 23}, "lowest_empty_orbital": {"eV": 1.65, "percent_on_the_guest": 39}}, "-1": {"nearest_atoms_Å": {"As": [2.28, 2.31, 2.31, 2.32]}, "guest_off_its_site_Å": 0.15, "largest_move_of_a_host_atom_Å": 0.28, "the_cell's_moment_μB": 4, "moment_on_the_guest_μB": 3.54, "highest_filled_orbital": {"eV": 0.58, "percent_on_the_guest": 28}, "lowest_empty_orbital": {"eV": 2.39, "percent_on_the_guest": 3}}}}}, "structure": {"host": {"relaxed_in": "r²SCAN", "relaxed_by": "our DFT code", "cell": {"a": 4.784}, "sites": [["B", "4a", 0, 0, 0], ["As", "4c", 0.25, 0.25, 0.25]], "starting_structure": "a measured one from the Crystallography Open Database"}, "defect_in_r²SCAN": {"supercell_vectors_Å": [[-7.177, 0.0, 7.177], [0.0, 7.177, 7.177], [-7.177, 7.177, 0.0]], "the_16_nearest_atoms_from_the_guest_by_charge_Å": {"+1": [["As", 1.36, 1.36, 1.19], ["As", -1.36, -1.37, 1.19], ["As", 1.28, -1.27, -1.44], ["As", -1.27, 1.27, -1.45], ["B", -2.43, 0.01, 2.27], ["B", -0.01, 2.43, 2.27], ["B", 2.43, -0.02, 2.27], ["B", 0.02, -2.43, 2.28], ["B", -2.41, 2.41, -0.16], ["B", 2.41, -2.41, -0.15], ["B", 2.43, 2.42, -0.19], ["B", -2.42, -2.43, -0.19], ["B", -0.01, -2.4, -2.56], ["B", 0.02, 2.4, -2.56], ["B", -2.4, -0.02, -2.56], ["B", 2.41, 0.02, -2.56]], "0": [["As", 1.38, -1.37, -1.18], ["As", -1.37, 1.37, -1.18], ["As", -1.28, -1.28, 1.39], ["As", 1.3, 1.28, 1.39], ["B", -2.42, 0.01, -2.3], ["B", -0.01, 2.42, -2.3], ["B", 0.03, -2.43, -2.29], ["B", 2.43, -0.01, -2.29], ["B", -2.4, -2.41, 0.09], ["B", 2.42, 2.41, 0.09], ["B", -2.44, 2.44, 0.12], ["B", 2.45, -2.45, 0.12], ["B", 0.0, 2.41, 2.51], ["B", -2.4, 0.0, 2.52], ["B", 0.01, -2.41, 2.51], ["B", 2.41, -0.01, 2.51]], "-1": [["As", -1.24, -1.25, 1.42], ["As", 1.3, 1.3, 1.34], ["As", -1.28, 1.38, -1.29], ["As", 1.38, -1.29, -1.29], ["B", -2.35, -2.35, 0.06], ["B", -2.38, 0.06, -2.38], ["B", 0.06, -2.38, -2.38], ["B", -2.37, 2.46, 0.02], ["B", 2.46, -2.38, 0.02], ["B", 0.03, 2.46, -2.38], ["B", 2.46, 0.02, -2.38], ["B", -2.38, 0.04, 2.49], ["B", 0.04, -2.39, 2.49], ["B", 2.44, 2.43, 0.05], ["B", 0.05, 2.44, 2.46], ["B", 2.45, 0.04, 2.46]]}}}, "notes": {"on all the methods": ["Charges from +3 to −3 were calculated, in a supercell of 54 atoms whose images lie 10.1 Å apart. There, at one mean-value k-point, away from Γ, VASP relaxed 118 defect structures with PBEsol, and then, with r²SCAN, the best at each charge that the defect held. A relaxation stops, often at its first step in the second functional, once it is predicted to gain under 4 meV more in the first or 8 meV in the second (16 after its first step), and that gain is counted. One that runs out of steps may have up to 50 meV left. The size correction (after Kumagai and Oba) uses a static permittivity of 9.4. Of the structures in PBEsol, 52 began from random distortions, at charges of +2, +1, 0, −1 and −2, and twelve of these came to no usable end. Where PBEsol left other forms near the best there, the lowest few were relaxed in r²SCAN too. Last, eight in PBEsol began from the best structure of a nearby charge, which led to a lower state at a charge of −1. That stage, with its finds carried to nearby charges, lowered the first supercell's own state by 0.14 eV at −1. Since the first supercell's size can decide between close structures, two more of them, at charges of +1 and 0, were relaxed in r²SCAN in a larger one too. So was one that came of relaxing a winner's structure at a nearby charge in the first supercell, at a charge of −1. For the charge +1 such a structure lies 0.48 eV (26% of HSE06's gap) below the earlier choice there, and 0.27 eV below it in the first supercell. It takes that one's place in both cells. For the charge 0 such a structure lies 0.27 eV (15% of HSE06's gap) below the earlier choice there, and 0.45 eV below it in the first supercell. It takes that one's place in both cells. Unless it was supplied later, a structure that was replaced didn't go on to the hybrids, in which it could be the lower. After all that, one more structure was supplied, since other runs of ours suggested a lower state or a further stable charge. At −1 there was one from a separate search of ours for the same defect, in r²SCAN and HSE06, whose moves of the atoms were copied from a wider supercell. That one was relaxed in r²SCAN in the first supercell and, if it was sound there, in the larger one, which decides. That lowered r²SCAN's own state by 0.27 eV at −1. No such find was supplied at other charges, whose changes in the larger supercell stay as they were.", "Only the nearest neighbours are listed, so longer bonds may be left out.", "Every value leaves out spin–orbit coupling, which in r²SCAN narrows the host's gap by 0.07 eV (5%).", "The host was relaxed with its symmetry kept. On a coarser k-mesh that both codes took, VASP's gap with the supercell's PAW files differs from our DFT code's in HSE06 by +0.004 eV (+0.2%), and in DD-RSH-CAM by +0.047 eV (+2.6%). The conduction-band bottom is set by our DFT code's gap, so depths below it from VASP's cells would change by as much against VASP's own.", "DD-RSH-CAM's share of exact exchange comes from the electronic permittivity in r²SCAN, and wasn't made self-consistent. Fitted to the screening in the random-phase approximation on r²SCAN's bands, its inverse range is 1.37 Å⁻¹.", "The search can still miss a lower structure. In 91 settled defects of a random sample, twelve further random starting structures at each charge that they held lowered the least energy at some Fermi level by over 0.1 eV in 11, in r²SCAN's first supercell. The median of those falls was 0.4 eV (17% of the gap), and the largest 1.9 eV. Counting unstable charges too, 27 of 424 states fell by over 0.1 eV. This record's values include no such further random structures.", "At a charge of −1, the search's last stage replaced its earlier state, for a gain of under 0.5 eV. That earlier state could still be the lower in a larger supercell or a hybrid.", "To scale any error here, 0.1 eV is 5.5% of this crystal's gap in HSE06. The tests and other runs of ours that the methods' notes cite mostly used earlier builds of the programs."], "on r²SCAN": ["At a charge of +3, HSE06's search found another spin lower, by up to 0.73 eV. That may not have been run or counted in r²SCAN, so its energy there may be too high, and a level wrong or missing.", "Aligned by the mean electrostatic potential, HSE06's valence-band top lies 0.30 eV below r²SCAN's, and its conduction-band bottom 0.15 eV above r²SCAN's, whose gap is 1.37 eV with the supercell's settings. Unless it is said below, a deep level stays put while those edges move, so its depth changes by that edge's shift.", "With r²SCAN, VASP also relaxed the states that are stable or nearly so in a larger supercell, of 128 atoms whose images lie 13.5 Å apart, and corrected them likewise. That changed their energies by −0.14 eV at +1, −0.05 eV at 0, −0.14 eV at −1 and −0.19 eV at −2. In that cell they and the perfect crystal were last relaxed with four k-points in place of one, which by itself changed their energies by up to 0.15 eV. The results include those changes, while the structures and the relaxation that follows a capture are the first cell's. Any other charge takes the change of the nearest one that was repeated, or of that one's earlier structure where the larger cell chose another. Counting from the valence-band top, and with the structures that the larger cell chose, the first cell alone gave (+1/0) at 0.56 eV; (0/−1) at 1.53 eV.", "At a charge of +1, with two unpaired electrons and 81% of the atoms' spin on one Cr, it has 4 As at 2.26 to 2.31 Å, where B had 4 As at 2.07 Å. At a charge of 0, with three unpaired electrons and 86% of the atoms' spin on one Cr, it has 4 As at 2.28 Å, where B had 4 As at 2.07 Å. At a charge of −1, with four unpaired electrons and 87% of the atoms' spin on one Cr, it has 4 As at 2.28 Å, where B had 4 As at 2.07 Å.", "These energies put the crystal 23 meV per atom above its competing phases of other formulas, which is within the functional's error, so it is taken as level with them, which narrows the chemical potentials' range or fixes them.", "At a charge of +1 the defect can capture an electron from the conduction-band bottom, which frees 1.19 eV. The atoms then move, by 3.1 amu^½ Å in mass-weighted distance, and give 0.21 eV to phonons. By the forces that set off that motion, the phonons' mean energy is 36 meV. Any error in HSE06's gap passes into these energies. This isn't the light of a transition within Cr's own d or f shells, which wasn't calculated. In our tests of an earlier version of this method in GaN, emission peaks were 0.15 to 0.9 eV too low, or 4 to 26% of its gap. In r²SCAN a larger supercell with four k-points makes the relaxation energy 62% lower. If the defect's level is nearly degenerate, those four can hide a real Jahn–Teller distortion, and that cell's value may itself be too low. Neither cell's value is known to be right. This capture's own is the first cell's, so it and the distance, Huang–Rhys factor, barrier and emission that go with it can't be trusted. The zero-phonon line doesn't depend on it.", "Where Cr has a partly filled d or f shell, its levels are less sure, since r²SCAN misplaces such a shell.", "These numbers aren't settled, and are only for information. With the Fermi level at the valence-band top, the formation energy came out at 5.04 eV at a charge of +3.", "With the Fermi level at the valence-band top, the formation energy is 9.69 eV at a charge of −3. By these runs that charge is never stable, and in a larger cell the defect may not keep it.", "At a charge of +2, where it isn't stable, the last carriers may be the band's own, which only so small a cell holds near the defect.", "The chemical potentials rest on energies at 0 K in r²SCAN, by our DFT code, of the elements, the host and any competing phases, each relaxed within its symmetry and searched for lower magnetic states in small cells. Those phases were picked from lists of known and predicted crystals by earlier calculations and learned potentials' estimates, so one may have been missed. Unmeasured cells that seem to be only the host with a little of the guest weren't counted."], "on HSE06": ["Our DFT code then relaxed the perfect cell and twelve of the defect's structures in HSE06, on the same lattice. The perfect cell's atoms hardly moved. The valence-band top is the perfect cell's highest level, moved by HSE06's step from its k-point to the true top, and the gap of 1.8 eV is HSE06's by our DFT code.", "At each structure's end our DFT code searched for a lower electronic state, with the net spin free. The atoms were held in that search, so it can miss a state that is lower only once they have moved. At a charge of +3 the state that counts is that search's, with two unpaired electrons, and lies 0.73 eV below the state with no net spin from which the search began, which is part of its gain on relaxing.", "Last, this hybrid relaxed the defect straight from each supplied structure. At −1 that gave the state that counts, whose gain on relaxing is from there.", "With r²SCAN, VASP also relaxed the states that are stable or nearly so in a larger supercell, of 128 atoms whose images lie 13.5 Å apart, and corrected them likewise. That changed their energies by −0.14 eV at +1, −0.05 eV at 0, −0.14 eV at −1 and −0.19 eV at −2. In that cell they and the perfect crystal were last relaxed with four k-points in place of one, which by itself changed their energies by up to 0.15 eV. HSE06 wasn't run in that cell, and its energies at those charges are given the same changes. Any other charge takes the change of the nearest one that was repeated, or of that one's earlier structure where the larger cell chose another.", "Counting from the valence-band top, the study from r²SCAN's energies, in the same gap, has (+1/0) at 0.64 eV; (0/−1) at 1.44 eV.", "At a charge of +1, with two unpaired electrons and 80% of the atoms' spin on one Cr, it has 4 As at 2.28 to 2.33 Å, where B had 4 As at 2.07 Å. At a charge of 0, with three unpaired electrons and 90% of the atoms' spin on one Cr, it has 4 As at 2.29 Å, where B had 4 As at 2.07 Å. At a charge of −1, with four unpaired electrons and 84% of the atoms' spin on one Cr, it has 4 As at 2.29 Å, where B had 4 As at 2.07 Å.", "The defect's own relaxation in HSE06 gained 0.77 eV at +3, 0.03 eV at +2, 0.02 eV at +1, 0.01 eV at 0, 0.04 eV at −1, 0.02 eV at −2 and 0.01 eV at −3.", "By the forces that set off that motion, the phonons' mean energy is 46 meV, and so the Huang–Rhys factor is 3.0. That makes the band 0.19 eV wide at half its height in the cold, and 0.22 eV at 300 K. The two states' parabolas cross 2.2 eV up, which is the classical barrier to capture without light. Any error in HSE06's gap passes into these energies. Stiff modes rule the phonons' mean energy, so the Huang–Rhys factor is a lower bound. This isn't the light of a transition within Cr's own d or f shells, which wasn't calculated. This hybrid's light, as it's calculated here, wasn't checked against measurement. This capture's relaxation rests on one k-point in the first supercell, and has no usable check on more. ", "Where Cr has a partly filled d or f shell, its levels are less sure, since its starting structures and spins come mostly from semilocal functionals, and a hybrid too can misplace such a shell."], "on DD-RSH-CAM": ["Our DFT code then relaxed the perfect cell and twelve of the defect's structures in DD-RSH-CAM, on the same lattice. The perfect cell's atoms hardly moved. The valence-band top is the perfect cell's highest level, moved by DD-RSH-CAM's step from its k-point to the true top, and the gap of 1.8 eV is DD-RSH-CAM's by our DFT code. DD-RSH-CAM's share of exact exchange falls from 100% at short range to 11% at long range, which is the inverse of the crystal's electronic permittivity, and is half way between at 0.3 Å.", "At each structure's end our DFT code searched for a lower electronic state, with the net spin free. The atoms were held in that search, so it can miss a state that is lower only once they have moved. At a charge of +3 it found a state 1.14 eV lower, with a net moment of 2.0 μB, which isn't counted, since a carrier is in a band or a wide orbital there, which gains too much by exchange with itself in so small a cell.", "Last, this hybrid relaxed the defect straight from each supplied structure. At −1 that gave the state that counts, whose gain on relaxing is from there.", "With r²SCAN, VASP also relaxed the states that are stable or nearly so in a larger supercell, of 128 atoms whose images lie 13.5 Å apart, and corrected them likewise. That changed their energies by −0.14 eV at +1, −0.05 eV at 0, −0.14 eV at −1 and −0.19 eV at −2. In that cell they and the perfect crystal were last relaxed with four k-points in place of one, which by itself changed their energies by up to 0.15 eV. DD-RSH-CAM wasn't run in that cell, and its energies at those charges are given the same changes. Any other charge takes the change of the nearest one that was repeated, or of that one's earlier structure where the larger cell chose another.", "Counting from the valence-band top, the study from r²SCAN's energies, in HSE06's gap of 1.8 eV, has (+1/0) at 0.64 eV; (0/−1) at 1.44 eV. That puts (+1/0) 1.19 eV and (0/−1) 0.39 eV below HSE06's conduction-band bottom.", "At a charge of +1, with two unpaired electrons and 74% of the atoms' spin on one Cr, it has 4 As at 2.30 to 2.35 Å, where B had 4 As at 2.07 Å. At a charge of 0, with three unpaired electrons and 89% of the atoms' spin on one Cr, it has 4 As at 2.30 to 2.32 Å, where B had 4 As at 2.07 Å. At a charge of −1, with four unpaired electrons and 87% of the atoms' spin on one Cr, it has 4 As at 2.28 to 2.32 Å, where B had 4 As at 2.07 Å.", "The defect's own relaxation in DD-RSH-CAM gained 0.07 eV at +3, 0.06 eV at +2, 0.06 eV at +1, 0.04 eV at 0, 0.04 eV at −1, 0.11 eV at −2 and 0.02 eV at −3.", "By the forces that set off that motion, the phonons' mean energy is 47 meV, and so the Huang–Rhys factor is 3.2. That makes the band 0.20 eV wide at half its height in the cold, and 0.23 eV at 300 K. The two states' parabolas cross 1.7 eV up, which is the classical barrier to capture without light. Any error in DD-RSH-CAM's gap passes into these energies. Stiff modes rule the phonons' mean energy, so the Huang–Rhys factor is a lower bound. This isn't the light of a transition within Cr's own d or f shells, which wasn't calculated. This hybrid's light, as it's calculated here, wasn't checked against measurement. This capture's relaxation rests on one k-point in the first supercell, and has no usable check on more. ", "Where Cr has a partly filled d or f shell, its levels are less sure, since its starting structures and spins come mostly from semilocal functionals, and a hybrid too can misplace such a shell."]}, "run_times": ["HSE06 single point, with a search for lower states, in our DFT code, 2 runs (54 atoms): 194 to 198 s each on 8 vCPUs (AMD EPYC, Intel Xeon).", "HSE06 relaxation, with a search for lower states, in our DFT code, 14 runs (54 atoms): 96 to 2,854 s each on 8 vCPUs (AMD EPYC, Intel Xeon).", "HSE06 band edges of the host in our DFT code (2 atoms): 6 s on 16 vCPUs (AMD EPYC).", "DD-RSH-CAM single point, with a search for lower states, in our DFT code, 2 runs (54 atoms): 285 to 594 s each on 8 vCPUs (AMD EPYC, Intel Xeon).", "DD-RSH-CAM relaxation, with a search for lower states, in our DFT code, 14 runs (54 atoms): 100 to 3,957 s each on 8 vCPUs (AMD EPYC, Intel Xeon).", "DD-RSH-CAM band edges of the host in our DFT code (2 atoms): 10 s on 16 vCPUs (AMD EPYC).", "HSE06 single point of a reference in our DFT code, 2 runs (2 to 12 atoms): 14 to 29 s each on 8 vCPUs (AMD EPYC).", "r²SCAN single point, with a search for lower states, in our DFT code, 4 runs (54 atoms): 51 to 173 s each on 8 vCPUs (AMD EPYC, Intel Xeon).", "r²SCAN single point of a reference in our DFT code, 2 runs (2 to 12 atoms): 7 to 8 s each on 8 vCPUs (AMD EPYC)."]}